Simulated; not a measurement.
{"series": "Films of melt-quenched TiN between two crystals of Cu(111)", "what_changes": "the film's thickness", "about": "These values are gathered from the members' own records, and the series may have further members that aren't given here. A pair of members is compared in the methods that have both. The methods disagree on it if two put it in opposite orders, each by more than any stated margin, and it's otherwise too close to tell if one is within that margin. Signs are counted likewise. A percentage is null where the mean size is within the margin. Agreement between methods doesn't show that they're right.", "quantities": [{"quantity": "the specific resistance at 300 K, in fΩ m²", "methods_and_checks": ["Landauer transmission at zero bias between perfect leads, by plane-wave DFT, with every method on one structure. The value is 1/G − (1/G₁ + 1/G₂)/2, where G₁ and G₂ are the ballistic conductances of the two leads alone. Each quenched film is another random sample. In our first ten, a film's three samples spanned a median 19% in resistance, and 5% (but up to 42%) in rigid work. So a difference of that size between members may be chance, however well the methods agree on it. This method missed its lab check. On sharp joins of 27 pairs of elemental metals, the main method differed from the resistances measured in cold, mostly sputtered multilayers by a factor of 1.8 on average, with 16 too high, and several off by over threefold. A magnet counted by a quarter of the sum of its two spins' resistances. Without the 4 pairs that mix most in those samples the mean factor was 1.6. Where two pairs' measurements differ by over 75%, it ordered them rightly 83% of the time. Through a layer of h-BN it was many orders of magnitude under the one measurement, whose transferred sheet may not have been in clean contact. We found no usable measurement for a conducting liner, a residue or a compound's join."], "members": [{"member": "about 5 Å of melt-quenched TiN", "note": "The film is disordered, apart from any layering: in its most ordered slice of 16 heavy atoms, the strongest Bragg peak off the normal has 0.70 of a lattice's amplitude, against 0.61 for random places. Of its 18 N atoms, the lower lead bonds to 2 and the upper to 7. So its formula is only what was put in, and its own metal has less N to itself than in bulk TiN. Other samples, in r²SCAN: 2.48 (0.15 J/m² higher) and 2.45 (0.36 J/m² higher).", "r²SCAN": 2.39, "PBEsol": 2.23, "LAK": 2.48}, {"member": "about 10 Å of melt-quenched TiN", "note": "The film is disordered, apart from any layering: in its most ordered slice of 16 heavy atoms, the strongest Bragg peak off the normal has 0.81 of a lattice's amplitude, against 0.69 for random places. Of its 35 N atoms, the lower lead bonds to 5 and the upper to 3. Other samples, in r²SCAN: 3.87 (0.24 J/m² higher) and 4.82 (0.38 J/m² higher).", "r²SCAN": 4.5, "PBEsol": 4.15, "LAK": 4.62}, {"member": "about 15 Å of melt-quenched TiN", "note": "The film is partly ordered: in its most ordered slice of 16 heavy atoms, the strongest Bragg peak off the normal has 0.87 of a lattice's amplitude, against 0.71 for random places. Of its 53 N atoms, the lower lead bonds to 4 and the upper to 3. Other samples, in r²SCAN: 5.43 (1.32 J/m² higher) and 5.73 (1.39 J/m² higher).", "r²SCAN": 4.85, "PBEsol": 4.56, "LAK": 5.03}], "agreement": {"margin": 0.02, "all methods": {"on_each_member's_sign": {"agree": 3, "disagree": 0}, "on_each_pair's_order": {"agree": 3, "disagree": 0}}, "PBEsol against r²SCAN": {"on_each_member's_sign": {"agree": 3, "disagree": 0}, "on_each_pair's_order": {"agree": 3, "disagree": 0}, "mean_difference": -0.267, "mean_absolute_difference_as_percent_of_the_mean_size": 6.8, "mean_absolute_difference_in_changes_between_members_as_percent_of_their_mean_size": 7.7}, "LAK against r²SCAN": {"on_each_member's_sign": {"agree": 3, "disagree": 0}, "on_each_pair's_order": {"agree": 3, "disagree": 0}, "mean_difference": 0.13, "mean_absolute_difference_as_percent_of_the_mean_size": 3.3, "mean_absolute_difference_in_changes_between_members_as_percent_of_their_mean_size": 3.7}}}, {"quantity": "the least rigid work of separation that was found, in J/m²", "methods_and_checks": ["Plane-wave DFT, at 0 K, with the other methods as single points. Each quenched film is another random sample. In our first ten, a film's three samples spanned a median 19% in resistance, and 5% (but up to 42%) in rigid work. So a difference of that size between members may be chance, however well the methods agree on it. The stack is parted at the weakest rigid cut that was found, which may run through the film, along one of its faces or just inside a lead. The rigid work of separation leaves each half's atoms as they were. Works of adhesion missed our lab check, on 12 similar pairs, nearly all with Cu. Clean cells at 0 K differed from the measurements, most of which were made hot, by 99% of their size on average (10 too high)."], "members": [{"member": "about 5 Å of melt-quenched TiN", "note": "The film is disordered, apart from any layering: in its most ordered slice of 16 heavy atoms, the strongest Bragg peak off the normal has 0.70 of a lattice's amplitude, against 0.61 for random places. Of its 18 N atoms, the lower lead bonds to 2 and the upper to 7. So its formula is only what was put in, and its own metal has less N to itself than in bulk TiN. The cut parts the whole film cleanly from the upper lead. Other samples, in r²SCAN: 2.18 and 2.07.", "r²SCAN": 1.71, "PBEsol": 1.89, "RPBE": 1.11}, {"member": "about 10 Å of melt-quenched TiN", "note": "The film is disordered, apart from any layering: in its most ordered slice of 16 heavy atoms, the strongest Bragg peak off the normal has 0.81 of a lattice's amplitude, against 0.69 for random places. Of its 35 N atoms, the lower lead bonds to 5 and the upper to 3. The cut parts the whole film cleanly from the lower lead. Other samples, in r²SCAN: 2.23 and 2.22.", "r²SCAN": 2.14, "PBEsol": 2.34, "RPBE": 1.53}, {"member": "about 15 Å of melt-quenched TiN", "note": "The film is partly ordered: in its most ordered slice of 16 heavy atoms, the strongest Bragg peak off the normal has 0.87 of a lattice's amplitude, against 0.71 for random places. Of its 53 N atoms, the lower lead bonds to 4 and the upper to 3. The cut parts the whole film cleanly from the lower lead. Other samples, in r²SCAN: 2.04 and 1.74.", "r²SCAN": 2.39, "PBEsol": 2.61, "RPBE": 1.78}], "agreement": {"margin": 0.05, "all methods": {"on_each_member's_sign": {"agree": 3, "disagree": 0}, "on_each_pair's_order": {"agree": 3, "disagree": 0}}, "PBEsol against r²SCAN": {"on_each_member's_sign": {"agree": 3, "disagree": 0}, "on_each_pair's_order": {"agree": 3, "disagree": 0}, "mean_difference": 0.2, "mean_absolute_difference_as_percent_of_the_mean_size": 9.6, "mean_absolute_difference_in_changes_between_members_as_percent_of_their_mean_size": 5.9}, "RPBE against r²SCAN": {"on_each_member's_sign": {"agree": 3, "disagree": 0}, "on_each_pair's_order": {"agree": 3, "disagree": 0}, "mean_difference": -0.607, "mean_absolute_difference_as_percent_of_the_mean_size": 29.2, "mean_absolute_difference_in_changes_between_members_as_percent_of_their_mean_size": 1.5}}}]}